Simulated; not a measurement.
{"formula": "Ba2CuTeO6", "space_group": "P-1", "property": "the band gap in LAK, TASK, mTASK or HLE17, semilocal stand-ins for a hybrid", "method": {"name": "a meta-GGA made for gaps, starting from the crystal as relaxed in r²SCAN", "program": "VASP 6.6.1", "settings": {"functional": "HLE17"}, "run_in": "HLE17", "in_general": "Each meta-GGA is self-consistent on the ground state's structure and magnetic order, without spin–orbit coupling. Against measured gaps, our mean signed errors for s–p semiconductors and for insulators over 4.5 eV were: TASK +0.1 and −0.5 eV, mTASK +0.4 and +0.5, LAK −0.2 and −2.4, HLE17 −0.3 and −1.7, and r²SCAN −0.6 and −2.5. All were low for oxides with empty d shells, and TASK averaged −0.7 in oxides and fluorides. VASP gives the levels, and our own scripts find the band edges. Any check in GPAW calls Libxc through a wrapper of our own for LAK and HLE17, and makes some of its PAW files afresh.", "caveats": ["HLE17's authors scaled its exchange and correlation empirically, partly to match semiconductors' measured band gaps, and this crystal may have been among those used."]}, "values": {"band_gap_in_HLE17_in_eV": 1.05, "excess_of_the_least_direct_gap_over_the_band_gap_in_HLE17_in_eV": 0.06}, "structure": {"cell": {"a": 5.722, "b": 5.878, "c": 10.138, "alpha": 74.19, "beta": 88.72, "gamma": 61.06}, "sites": [["Ba", "2i", 0.1278, 0.7388, 0.3772], ["Ba", "2i", 0.2929, 0.4345, 0.8517], ["Cu", "2i", 0.3962, 0.1837, 0.2152], ["Te", "1a", 0, 0, 0], ["Te", "1f", 0.5, 0, 0.5], ["O", "2i", 0.1547, 0.6386, 0.1251], ["O", "2i", 0.1622, 0.0957, 0.1268], ["O", "2i", 0.1665, 0.1998, 0.3757], ["O", "2i", 0.328, 0.8826, 0.9105], ["O", "2i", 0.3709, 0.2756, 0.5931], ["O", "2i", 0.3798, 0.7963, 0.6418]], "relaxed_in": "r²SCAN", "starting_structure": "a calculated one from the Open Quantum Materials Database"}, "notes_on_the_results": {"notes": ["Band gap in HLE17, by VASP, on the structure and in the magnetic order that r²SCAN gave: 1.05 eV, indirect. The least direct gap is 1.10 eV. That is in the zone of the magnetic cell, which is twice as large as the crystal's primitive cell and folds its bands.", "Band gap in r²SCAN itself, by our DFT code in the ground state: 1.19 eV, indirect.", "Moments within atomic spheres in HLE17: Cu 0.58 μB (r²SCAN has 0.64)."]}, "run_times": {"this_calculation": ["VASP, HLE17 ground state and band-edge search, including its r²SCAN start (40 atoms, 16 k-points, spin-polarised): 2.7 h on 16 vCPUs (Intel Xeon)."]}}